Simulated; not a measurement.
{"formula": "CaSc2S4", "space_group": "Pnma", "property": "electric field gradients and quadrupole couplings", "method": {"name": "r²SCAN", "program": "dft", "known_error": "In our tests on 74 crystals, 83 quadrupole couplings of various elements lay typically 10% from the measured ones, and within 25% four times in five, though small ones can be far off."}, "notes": ["The gradients are for atoms at rest. Vzz is the tensor's principal value of largest size. A coupling is the size of eQVzz/h, for the isotope's tabulated quadrupole moment Q (Stone, IAEA, INDC(NDS)-0833, 2021). A site's number counts its element's sites in the structure's order.", "The remaining notes are on the crystal's structure and ground state.", "The gap in r²SCAN is typically 20 to 30% too narrow, by our tests."], "values": {"sites": {"Ca": {"Vzz_1e21_V_per_m2": 0.46, "asymmetry": 0.07, "isotope": "43Ca", "quadrupole_coupling_size_MHz": 0.456, "highest_NQR_line_MHz": 0.098}, "Sc1": {"Vzz_1e21_V_per_m2": -1.04, "asymmetry": 0.35, "Vzz_axis": "along c (towards a neighbouring S)", "isotope": "45Sc", "quadrupole_coupling_size_MHz": 5.54, "highest_NQR_line_MHz": 1.17}, "Sc2": {"Vzz_1e21_V_per_m2": 0.63, "asymmetry": 0.13, "Vzz_axis": "towards a neighbouring S", "isotope": "45Sc", "quadrupole_coupling_size_MHz": 3.33, "highest_NQR_line_MHz": 0.713}, "S1": {"Vzz_1e21_V_per_m2": -1.57, "asymmetry": 0.54, "isotope": "33S", "quadrupole_coupling_size_MHz": 2.63, "highest_NQR_line_MHz": 1.37}, "S2": {"Vzz_1e21_V_per_m2": -1.02, "asymmetry": 0.02, "isotope": "33S", "quadrupole_coupling_size_MHz": 1.71, "highest_NQR_line_MHz": 0.855}, "S3": {"Vzz_1e21_V_per_m2": -1.21, "asymmetry": 0.08, "isotope": "33S", "quadrupole_coupling_size_MHz": 2.04, "highest_NQR_line_MHz": 1.02}, "S4": {"Vzz_1e21_V_per_m2": -1.69, "asymmetry": 0.38, "isotope": "33S", "quadrupole_coupling_size_MHz": 2.84, "highest_NQR_line_MHz": 1.45}}}, "structure": {"cell": {"a": 11.541, "b": 3.735, "c": 13.491}, "sites": [["Ca", "4c", 0.2399, 0.25, 0.1668], ["Sc", "4c", 0.0574, 0.25, 0.3879], ["Sc", "4c", 0.0857, 0.25, 0.9033], ["S", "4c", 0.0916, 0.25, 0.5748], ["S", "4c", 0.298, 0.25, 0.831], ["S", "4c", 0.3747, 0.25, 0.533], ["S", "4c", 0.4668, 0.25, 0.285]], "relaxed_in": "r²SCAN", "starting_structure": "a measured one from the Crystallography Open Database"}, "ground_state": {"method": "r²SCAN", "program": "dft", "energy_above_hull_meV_per_atom": 0, "magnetic_order": "none"}, "run_times": {"this_property": ["r²SCAN single point with electric field gradients (28 atoms, 84 k-points): 15 s on 16 vCPUs (AMD EPYC)."]}}